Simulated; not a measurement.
{"formula": "K2AgYBr6", "space_group": "P2_1/c", "property": "effective masses", "method": {"name": "r²SCAN+rVV10 without spin–orbit coupling or phonons, as the bare bands' conductivity masses, averaged over each edge's carriers at 300 K", "program": "The DFT code and BoltzTraP2 26.3.1", "known_error": "In our tests against HSE06 with spin–orbit coupling, r²SCAN's mean masses were 8% off for the electrons of 12 semiconductors and 13% off for the holes of nine, which were mostly too light."}, "notes": ["A carrier's mass is the harmonic mean over directions.", "The distance to the next band is the least at one k-point, among the states within 0.1 eV of the edge.", "Spin–orbit coupling splits a degenerate valence top, and can make the holes' density-of-states mass lighter.", "Coordinates of k are in the reciprocal axes of the conventional cell.", "The remaining notes are on the crystal's structure and ground state.", "r²SCAN+rVV10 puts Cu's and Ag's filled d levels too high, so such a compound's gap is typically 1 to 2 eV too narrow, and can close."], "values": {"electron_mass_mₑ": 0.85, "electron_masses_by_direction_mₑ": {"at 14° from the normal to the ab plane": 0.8, "along b": 0.86, "at 14° from a": 0.89}, "electron_density_of_states_mass_mₑ": 1.4, "effective_density_of_conduction_states_at_300_K_per_cm3": 4e+19, "conduction_bottom_at": "zone-boundary point k = (0.5, 0.5, −0.5)", "distance_to_the_next_conduction_band_eV": 0.0, "hole_mass_mₑ": 2.4, "hole_masses_by_direction_mₑ": {"normal to the ab plane": 1.4, "along b": 3.9, "along a": 4.0}, "hole_density_of_states_mass_mₑ": 6.0, "effective_density_of_valence_states_at_300_K_per_cm3": 3.7e+20, "valence_top_at": "zone-boundary point k = (0, 0.5, 0.5)", "distance_to_the_next_valence_band_eV": 0.0}, "structure": {"cell": {"a": 7.346, "b": 7.932, "c": 12.826, "beta": 123.54}, "sites": [["K", "4e", 0.2121, 0.09, 0.7477], ["Ag", "2a", 0, 0, 0], ["Y", "2d", 0.5, 0, 0.5], ["Br", "4e", 0.1358, 0.1861, 0.4481], ["Br", "4e", 0.2701, 0.6975, 0.4488], ["Br", "4e", 0.3602, 0.0232, 0.2498]], "relaxed_in": "r²SCAN+rVV10", "starting_structure": "a calculated one from the Alexandria database"}, "ground_state": {"method": "r²SCAN+rVV10", "program": "dft", "energy_above_hull_meV_per_atom": 17, "magnetic_order": "none"}, "notes_on_the_results": {"notes": ["Two bands meet at the conduction bottom, to within 5 meV.", "Two bands meet at the valence top, to within 5 meV."]}, "run_times": {"this_property": ["r²SCAN+rVV10 single point with band energies, 5 runs (20 atoms, 18 k-points): from 13 s (bands at 33 k-points) to 54 s (bands at 258 k-points) on 16 vCPUs, summing to 2.9 min.", "BoltzTraP2, band interpolation and Boltzmann transport (20 atoms, 8 bands, 484 irreducible k-points): 3 s on 4 vCPUs (Intel Xeon).", "Together these used 46 vCPU-minutes."]}}